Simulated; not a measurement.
{"formula": "V6InGe", "space_group": "Pm-3", "property": "relaxed structure and formation energy", "method": {"name": "r²SCAN", "program": "dft", "known_error": "On magnetic metals in our tests, it missed measured formation enthalpies by 0.08 eV per atom and volumes by 2% on average. Its competing phases and elements may have used any of our builds. Put on one zero, their energies agreed within 0.13 meV per atom in nine of ten, but about one magnetic run in fifty ended in another state."}, "notes": ["A learned potential took the relaxation's first steps, and DFT finished it. No distortion of lower symmetry was looked for, except any that an order of spins or orbitals brings, so the crystal may be unstable against one.", "The hull is built from a list of measured and predicted phases of these elements, in the same method. Most of those were relaxed by a learned potential and then loosely by DFT, which in a few left the potential's cell as it was.", "In our tests the cohesive energies of 22 transition metals missed by 0.4 eV per atom on average, and a compound carries its elements' errors in proportion.", "The states at the Fermi level are averaged over about 0.1 eV.", "The formation energy is relative to bcc V, tetragonal In and diamond Ge.", "Our list of phases has no other structure of this formula, so none was compared.", "r²SCAN can give a metal moments that are too large, or that the real one lacks, and can choose the wrong order."], "caution": "Some of these results are doubtful; see the notes after them.", "structure": {"cell": {"a": 4.916}, "sites": [["V", "6f", 0.258, 0, 0.5], ["In", "1a", 0, 0, 0], ["Ge", "1b", 0.5, 0.5, 0.5]], "relaxed_in": "r²SCAN", "before_relaxation": {"source": "a guess, made by putting other elements into another crystal's structure, and relaxing or resizing it with learned potentials", "space_group": "Pm-3", "cell": {"a": 4.842}, "sites": [["V", "6f", 0.263, 0, 0.5], ["In", "1a", 0, 0, 0], ["Ge", "1b", 0.5, 0.5, 0.5]]}}, "values": {"formation_energy_eV_per_atom": -0.152, "energy_above_hull_meV_per_atom": 67, "cohesive_energy_eV_per_atom": 4.44, "band_gap_eV": 0.0, "states_at_fermi_level_per_eV_per_atom": 0.88, "unenhanced_sommerfeld_coefficient_mJ_per_K2_per_mol_of_atoms": 2.08, "density_g_per_cm3": 6.89, "volume_Å3_per_atom": 14.85, "magnetic_order": "antiferromagnetic", "kind_of_order_is_decided_in_this_method": true, "net_moment_μB_per_formula_unit": 0.0, "dimensions_of_bonding": 3, "is_polar": false, "nearest_neighbours_Å": {"V–V": 2.38, "V–Ge": 2.73, "V–In": 2.77}, "neighbours": {"V": "10 V (1 at 2.38, 1 at 2.54 and 8 at 3.01 Å), 2 Ge at 2.73 Å and 2 In at 2.77 Å", "In": "12 V at 2.77 Å [icosahedron]", "Ge": "12 V at 2.73 Å [distorted icosahedron]"}, "lowest_mixture_of_other_formulas": [{"formula": "V7Ge", "space_group": "Pm-3", "share_of_atoms": 0.65, "formation_energy_eV_per_atom": -0.205, "structure_is_by_analogy": true}, {"formula": "V3Ge", "space_group": "Pm-3n", "share_of_atoms": 0.175, "formation_energy_eV_per_atom": -0.384, "structure_is_from": "the Materials Project"}, {"formula": "V2In5", "space_group": "P4/mbm", "share_of_atoms": 0.175, "formation_energy_eV_per_atom": -0.106, "structure_is_by_analogy": true}], "energy_above_that_mixture_meV_per_atom": 67}, "notes_on_the_results": {"notes": ["The relaxed crystal is itself among the listed phases, one built by analogy with a form of V₆AlGe.", "In its magnetic order, a distortion strains the crystal by up to 0.5% and shifts atoms by up to 0.05 Å, which is averaged out in the structure that is given."]}, "run_times": {"relaxation_and_ground_state": ["The learned potential PET-OMat, first guess at the structure, which DFT may not use (8 atoms): 7 s on 4 vCPUs (Intel Xeon).", "r²SCAN single point, 14 runs (8 atoms): from 6 s (5×5×5 k-mesh, spin-polarised) to 67 s (432 k-points, spin-polarised, light settings) on 4 vCPUs (Intel Xeon), summing to 5.9 min.", "r²SCAN single point, 10 runs (spin-polarised): from 8 s (16 atoms, 6×6×6 k-mesh, light settings) to 39 s (16 atoms, 350 k-points) on 16 vCPUs, summing to 2.7 min.", "r²SCAN relaxation, 4 runs (spin-polarised): from 6 s (8 atoms, 432 k-points, 4 steps) to 43 s (16 atoms, 160 k-points, 9 steps) on 16 vCPUs, summing to 86 s.", "r²SCAN single point with band energies (8 atoms, 686 k-points, bands at 342 k-points, spin-polarised): 51 s on 16 vCPUs (Intel Xeon).", "Together these used 1.7 vCPU-hours."]}}